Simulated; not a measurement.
{"film": "Ru", "face": "Ru(0001)", "precursor": "RuOF4", "co_reactants": ["NH3"], "about": "A calculated cycle of thermal atomic layer deposition (ALD), in growth on one face of the film itself, so it says nothing of nucleation on another material. Its values are calculated, and use a measurement only where they say so. The precursor and the process may never have been tried, and volatility wasn't calculated. * marks an adsorbed species, (g) a gas and (s) a solid. Formulas show which atoms are joined, and no multiple bonds.", "caveat": "In rev-vdW-DF2's tests of this slab with Cl, CO and an adatom, a finer k-mesh than the energies' moved an energy of adsorption by up to 0.01 eV (0.5%), a wider cell (where the site was the same) by 0.01 eV (0.6%), and more held layers by 0.07 eV (3.3%), where the percentages are of those energies' mean size.", "series": ["Thermal ALD on Ru(0001) with NH3, in which the metal's precursor changes", "Thermal ALD on Ru(0001) from RuOF4, in which the co-reactant changes", "Thermal ALD from RuOF4 and NH3, in which the film or its face changes"], "conditions": "RuOF4 at 10 Pa for 2 s, then NH3 at 100 Pa for 10 s, each followed by 5 s in vacuum.", "method": {"slab": "The slab was cut from the crystal at rev-vdW-DF2's lattice (a = 2.711, c = 4.276 Å), and is 6.4 Å thick, with its lowest 50% of atoms held.", "dft": "Plane-wave PAW DFT in our DFT code. Each adsorbed fragment and each step was calculated alone on a slab about 11 to 14 Å wide. Learned potentials proposed poses and paths, and rev-vdW-DF2 gave the structures and the adsorbates' harmonic vibrations. r²SCAN+rVV10, optB88-vdW and RPBE are single points on those. optB88-vdW is close kin to rev-vdW-DF2, so their agreement shows little. RPBE has no dispersion, and can leave a molecule unbound on those structures, which acts as a false barrier to its landing, so its kinetics means little for bulky precursors.", "network": "The steps were listed by rule: the loss of each ligand, the scissions of small fragments, chosen transfers of H and of ligands, and the ways to volatile products. A step outside that list may be faster. A metal complex or silane that any of our cycles doses is taken only in the pose in which it lands, even where a step makes it on the face. Some have a form that is lower by 0.2 to about 2 eV, so such a step can be far too slow.", "rates": "Harmonic transition-state theory, on the adsorbates' own modes less a saddle's lowest, with those under 50 cm⁻¹ raised to that, and ideal gases with their full entropy. There's no tunnelling, and equivalent paths count once. Diffusion and a molecule's landing in its adsorbed state are assumed to have no barrier. An atom joins or leaves a solid, with no barrier, as a bare adatom. On a flat face a lone one usually lies well above the solid, so the last ligand may leave more easily at a real step or island. A metal atom can also do so with one of the face's O, as at a kink, and in a further run with one halogen. Either can give etching, which may or may not be real. Where DFT's layers of a compound film's own elements, or of Al or Zn, gather into islands, atoms also pass straight between those and the solids, which can speed etching as well as growth, though a step's values are a lone adatom's. Other atoms first have to leave theirs.", "simulation": "Our own mean-field rate equations, with 15 sites a nm² and nothing fitted to measurements, ran from the clean face for up to 100 cycles. Residues can go on building up for thousands, so even a growth that isn't marked as still changing may later fall, or stop. By-products never return, one with a metal, Si or B but no C or H leaves no faster than its vapour pressure in that functional allows (where it isn't also a reactant, and the calculated solids and 100 Pa of O2 can make it up; RPBE's is often many powers of ten above the others', and can give false etching), and the face keeps its structure. In a cycle, residues stay on top and block the face, and a solid that their chemical potentials favour is only noted. The precursor was also run by itself, on the steps that all its cycles on this face share, and once more with its metal's carbides, nitrides, oxides and phosphides free to grow and one atomic layer of the film within reach. Any carbon of its own can also become graphite, with no barrier, in a third such run, and in no other. In those three its own O, and its N except on a nitride, are crowded as its other fragments are. No other solid has a surface of its own, so the model can miss the growth of an oxide that ends a real window. The cycles ended sooner only where they repeated exactly, or were very slow to integrate. Any others are marked as still changing if their deposit varied by over 5% plus 0.005 atoms a nm² in the last 30, unless they swing. A swing's mean can depend on the time steps. Bare foreign adatoms that are under 1e-20 a site name no solid, unless the face also holds islands of them, or bare carbon chains. A gas whose solids weren't calculated is assumed to have another halide's vapour pressure: RuF3 takes RhF3's, RuF4 takes RhF4's, RuOF3 takes MoOF3's, RuOF2 takes MoOF2's and RuOF takes MoOF's. In rev-vdW-DF2 at 300 °C, 37 pairs of one metal's like chlorides, bromides and iodides, of which at least one was under 100 Pa, differed by a mean 0.8 powers of ten (6% of the free energy of vaporisation), and Mo's and Rh's fluorides by up to 4.", "crowding": "A fragment's binding weakens as in DFT's layers of it, or of one with the same two or more atoms other than H, and steeply beyond the densest, which a small cell can make too sharp for a large ligand. Any other, and NH3, is raised by the layer's spreading pressure times its van der Waals footprint, and if it's volatile by at most its binding. Any attraction in DFT's layers is left out, unless single atoms gather into islands. A gas with a calculated vapour pressure counts as volatile above 1e-4 Pa, a sharp switch that can itself start or stop the growth. Only this cycle's own layers lend their curves, so another cycle on this face may crowd the same fragment differently. A molecule that may lie on top of the layer takes almost no room, so one that evaporates slowly can pile up past a layer. A metal complex's saddle is raised as its reactants are, and any other by the mean of its two sides. There are no hydrogen bonds between unlike species, so NH3 and H2O are hindered too much. In 5678 of our rev-vdW-DF2 calculations of a fragment or a saddle in a layer of another, made after this rule was chosen, the mean rise was 0.52 eV, and 0.80 eV by this rule, whose mean error was 0.50 eV (77% of the rises' mean size). 40% of those layers were of O, CO, Cl or F, and 75% on pure metals. A full layer can jam, since a step's products need their whole size in it, which can give a false lack of growth. Growth can be very sensitive to those sizes: making one residue 7% smaller cut one cycle's a hundredfold, and giving fragments that differ only in H their own sizes, in place of one, moved some onsets by over 200 K, in several functionals alike. The model also assumes that H crowds only H, that bare metal atoms crowd only each other, that a co-reactant's own O, N, halogen, Si, B, Al or Zn species crowd only each other (but for O beside a halide or oxide precursor), and that all the rest crowd each other. In DFT's layers those groups do crowd each other. The assumption stands in for a real layer's defects and for reactions on top of it, so the groups' amounts can add up to more than a real face holds. One further run has a single group."}, "checks_against_measurements": ["This model missed our pass mark against published processes (70% of each outcome right, and temperatures within 50 K, better than guessing their median and 75% in order). So did an earlier version, whose cases guided its changes. It ran at its own doses, on flat faces, and is fitted to no case, but wasn't built blind to any. Growth counted, self-limited or not, at any temperature that the paper tried, unless one foreign solid stayed favoured. The figures are rev-vdW-DF2's. Its new cases are too few for a pass. Of 6 processes that grew the metal, it grew it in 3, but all of those are just old cases with one more dose. In 6 that grew an oxide or a nitride, it grew no metal, but nothing else either. For 7 precursors, its temperatures of decomposition were a mean 219 K from the published ones (42% of the absolute temperature; +162 K with its sign), or 120 K (23%; +40 K) if their carbon can become graphite, against 85 K for guessing their median. Many of the published ones are only upper bounds, and one is disputed. On the old cases, which are no test of the changes, it grew the metal in 19 of the 24 that did (RPBE in 4, and rev-vdW-DF2 in 2 if every adsorbate crowds every other), and wrongly in 3 of the 11 that didn't. It was off by 78 K (16%; +58 K) in 18 lowest reported temperatures of growth, against 47 K for guessing, and by 267 K (50%; +255 K) in 8 of decomposition, or 126 K (24%; +37 K) with graphite, against 86 K. Temperatures outside 50 to 650 °C count as those ends, and without graphite 9 of the 15 precursors didn't decompose below 650 °C. Most of the processes that grew the metal burn the ligands of Ru, Rh or Ir, and none confirms the model's growth from a chloride, or of a silicide or an aluminide.", "Against the tabulated enthalpies of 26 whole reactions of 12 precursors (halides, carbonyls and RuO₄), for each molecule of precursor, the mean absolute error was 1.57 eV (47% of the mean size) in rev-vdW-DF2, 1.59 (47%) in r²SCAN+rVV10, 1.94 (57%) in optB88-vdW and 1.76 (52%) in RPBE. Every one was too far uphill in every method, so the methods' spread doesn't show this error. VASP repeated three of them in all but RPBE, and was a further 0.05 to 0.36 eV uphill (2% to 13% of the error). In rev-vdW-DF2, 93 differences between them of over 0.3 eV (5.1 on average) were 15% off, and 95% had the right sign. So rev-vdW-DF2 missed our pass mark (0.5 eV and 15%). For 3 that burn two precursors' ligands, the mean absolute error was 5.53 eV (8.9% of the mean size) in rev-vdW-DF2, 4.46 (7.1%) in r²SCAN+rVV10, 5.67 (9.1%) in optB88-vdW and 4.88 (7.8%) in RPBE. So rev-vdW-DF2 missed our pass mark (the same).", "Against 15 barriers of small molecules on Ru, Rh, Ir and NiAl, derived from measurements (three are those of functionals that match molecular beams, one of them RPBE), the mean absolute error was 0.41 eV (46% of the mean size) in rev-vdW-DF2, 0.50 (55%) in r²SCAN+rVV10, 0.35 (39%) in optB88-vdW and 0.16 (18%) in RPBE. On average rev-vdW-DF2 put the 7 from the gas 0.56 eV (77%) too low, the 5 splittings on the surface 0.29 eV (31%) too low and the 3 recombinations 0.28 eV (22%) too high. In rev-vdW-DF2, 29 differences between them of over 0.2 eV (0.87 on average) were 58% off, and 86% had the right sign. So rev-vdW-DF2 missed our pass mark (0.2 eV and 25%, with differences under 50% off and 85% right in sign). RPBE met it. Trends between faces are barely tested. No measured case had a halogen, a precursor or a large ligand, or was on Mo or a silicide.", "Against 9 binding energies of H, O and small molecules on Ru, Rh and Ir, derived from measurements, the mean absolute error was 0.33 eV (29% of the mean size) in rev-vdW-DF2, 0.49 (43%) in r²SCAN+rVV10, 0.33 (29%) in optB88-vdW and 0.29 (25%) in RPBE. In rev-vdW-DF2, all of them were too strong. RPBE's error is mostly that of NH₃ and two alkanes, which it binds too weakly or not at all. In rev-vdW-DF2, 7 differences between them of over 0.2 eV (0.61 on average) were 25% off, and 100% had the right sign. So rev-vdW-DF2 missed our pass mark (0.2 eV and 25%, with differences under 50% off and 85% right in sign). Trends between faces are barely tested. No measured case had a halogen, a precursor or a large ligand, or was on Mo or a compound."], "this_network": {"fragments": 35, "steps": {"with a saddle": 54, "with no saddle on their lowest proposed path": 1, "dropped, since a fragment of theirs falls apart by itself": 1, "left out for want of a value": 1}, "layers": 9, "left_out": ["RuOF4* + H* → RuOF3* + HF*"]}, "how_steps_are_given": "Each functional's list is the reaction energy and the barrier (electronic, in eV), and log10 of the rate constant per second at 200, 300 and 400 °C. All are for the bare face, and count from reactants that lie apart, so crowding changes them. A rate is the constant times each reactant's coverage, and a landing's is for one site at its dose's pressure. The bonds and the prefactor are rev-vdW-DF2's, and the prefactor goes with the electronic barrier at 300 °C. The lists of fastest steps rank only scissions, chosen transfers and desorption, and not additions or most other reverse steps, which may be faster.", "cycle": {"simulation": "rev-vdW-DF2's at 450 °C", "outcome": "self-limited growth", "its last cycle's balance for each Ru atom, to two figures, without traces but with side reactions, which an endless supply of gas can make huge": "37 RuOF4(g) + 160 NH3(g) → Ru(s) + 22 RuF4(g) + 14 RuOF3(g) + 210 H2(g) + 79 N2(g) + 0.15 NO(g) + 3 O2(g) + 17 H2O(g) + 18 HF(g)", "doubt": "For its gases to leave at 450 °C, the model's crowding has to weaken their binding: RuF4's by at least 1.3 eV and RuOF3's by at least 1.6 eV. On a real face they may stay, or react in another way.", "route": "One closed route along that cycle's net flows, for one unit of Ru. Others run beside it, so its net reaction needn't be the balance.", "net": {"reaction": "RuOF4(g) + 2 NH3(g) → Ru(s) + N2(g) + H2O(g) + 4 HF(g)", "electronic energy, and free energy at 200, 300 and 400 °C with each gas at 1 bar, in eV": {"rev-vdW-DF2": [-3.04, -5.16, -5.56, -5.97], "r²SCAN+rVV10": [-2.89, -5.01, -5.41, -5.81], "optB88-vdW": [-2.82, -4.94, -5.34, -5.75], "RPBE": [-2.98, -5.1, -5.5, -5.91]}, "agreement": "The functionals agree on the sign at 300 °C, where they differ by up to 0.22 eV, or 4% of its mean size.", "by_other_methods": {"about": "Enthalpy at 298 K, partly from measurement. The gases and the solid's free atoms are in each method, in Gaussians, with rev-vdW-DF2's vibrations. The atoms condense by their elements' measured enthalpies of sublimation (CRC Handbook, 2000), and a compound forms from its elements in rev-vdW-DF2. It has no spin–orbit coupling, whose lowering of a heavy atom would put deposition further downhill. No rate or simulation uses it. Against the tabulated enthalpies of 12 reductions of gaseous halides and oxides by H₂, the mean absolute error was 0.46 eV (20% of the mean size) in ωB97M-V, 0.55 (23%) in ωB97M(2) and 0.35 (15%) in CCSD(T). So ωB97M-V missed our pass mark (0.5 eV and 15%). On the 26 reactions by which the slabs' methods were checked, the mean absolute error was 0.72 eV (21% of the mean size) in ωB97M-V, 0.85 (25%) in ωB97M(2) and 0.32 (9.4%) in CCSD(T). On the 3 that burn ligands, the mean absolute error was 1.68 eV (2.7% of the mean size) in ωB97M-V, 1.68 (2.7%) in ωB97M(2) and 0.32 (2.1%) in CCSD(T) (on the 1 that gave a value). No scored case had Rh or Ir.", "enthalpy_at_25_°C_eV": {"CCSD(T)": -5.52, "ωB97M-V": -5.41, "ωB97M(2)": -4.68}}}, "doses": [{"dose": "RuOF4", "sum": "RuOF4(g) → Ru(s) + 4 F* + O*", "steps": [{"step": "RuOF4(g) → RuOF4*", "rev-vdW-DF2": [-4.61, 0.0, 3.8, 3.7, 3.7], "r²SCAN+rVV10": [-5.4, 0.0, 3.8, 3.7, 3.7], "optB88-vdW": [-4.69, 0.0, 3.8, 3.7, 3.7], "RPBE": [-2.98, 0.0, 3.8, 3.7, 3.7]}, {"step": "RuOF4* → RuOF3* + F*", "rev-vdW-DF2": [-0.41, 0.25, 10.8, 11.2, 11.5], "r²SCAN+rVV10": [-0.43, 0.31, 10.1, 10.7, 11.1], "optB88-vdW": [-0.43, 0.24, 10.8, 11.3, 11.6], "RPBE": [-0.56, 0.14, 11.9, 12.2, 12.4], "bonds_at_the_saddle": "Ru–F 2.35 Å", "log10_prefactor": 13.4}, {"step": "RuOF3* → RuOF2* + F*", "rev-vdW-DF2": [-0.27, 0.34, 9.0, 9.6, 10.0], "r²SCAN+rVV10": [-0.17, 0.49, 7.4, 8.3, 8.9], "optB88-vdW": [-0.21, 0.37, 8.7, 9.4, 9.8], "RPBE": [-0.17, 0.45, 7.8, 8.6, 9.2], "bonds_at_the_saddle": "Ru–F 2.12 Å", "log10_prefactor": 12.6}, {"step": "RuOF2* → RuOF* + F*", "rev-vdW-DF2": [-0.18, 0.21, 10.9, 11.3, 11.6], "r²SCAN+rVV10": [-0.16, 0.29, 10.1, 10.6, 11.0], "optB88-vdW": [-0.19, 0.21, 11.0, 11.4, 11.6], "RPBE": [-0.27, 0.13, 11.8, 12.0, 12.2], "bonds_at_the_saddle": "Ru–F 2.99 Å", "log10_prefactor": 13.2}, {"step": "RuOF* → RuO* + F*", "rev-vdW-DF2": [0.42, 0.83, 4.0, 5.5, 6.6], "r²SCAN+rVV10": [0.41, 0.77, 4.6, 6.0, 7.0], "optB88-vdW": [0.41, 0.82, 4.1, 5.6, 6.7], "RPBE": [0.38, 0.98, 2.4, 4.2, 5.5], "bonds_at_the_saddle": "Ru–F 3.05 Å", "log10_prefactor": 12.8}, {"step": "RuO* → Ru(s) + O*, as at a kink, with no saddle by assumption", "reaction_energy_eV": {"rev-vdW-DF2": -1.85, "r²SCAN+rVV10": -2.03, "optB88-vdW": -1.77, "RPBE": -1.39}}]}, {"dose": "NH3", "sum": "2 NH3(g) + 4 F* + O* → N2(g) + H2O(g) + 4 HF(g)", "steps": [{"step": "NH3(g) → NH3*", "times": "2", "rev-vdW-DF2": [-1.19, 0.0, 5.3, 5.2, 5.2], "r²SCAN+rVV10": [-1.3, 0.0, 5.3, 5.2, 5.2], "optB88-vdW": [-1.17, 0.0, 5.3, 5.2, 5.2], "RPBE": [-0.64, 0.0, 5.3, 5.2, 5.2]}, {"step": "NH3* + O* → NH2* + OH*", "times": "2", "rev-vdW-DF2": [0.55, 1.15, 1.0, 3.0, 4.4], "r²SCAN+rVV10": [0.57, 1.22, 0.3, 2.4, 3.9], "optB88-vdW": [0.58, 1.14, 1.1, 3.1, 4.5], "RPBE": [0.66, 1.13, 1.2, 3.2, 4.6], "bonds_at_the_saddle": "N–H 2.07 Å, H–O 0.99 Å", "log10_prefactor": 13.1}, {"step": "NH2* → NH* + H*", "times": "2", "rev-vdW-DF2": [-0.68, 0.69, 7.2, 8.2, 9.0], "r²SCAN+rVV10": [-0.77, 0.69, 7.2, 8.2, 9.0], "optB88-vdW": [-0.62, 0.75, 6.6, 7.7, 8.5], "RPBE": [-0.55, 0.79, 6.1, 7.3, 8.2], "bonds_at_the_saddle": "N–H 1.36 Å", "log10_prefactor": 14.3}, {"step": "NH* → H* + N*", "times": "2", "rev-vdW-DF2": [-0.18, 1.07, 3.3, 5.1, 6.3], "r²SCAN+rVV10": [-0.25, 1.1, 3.0, 4.8, 6.1], "optB88-vdW": [-0.13, 1.12, 2.9, 4.7, 6.0], "RPBE": [-0.15, 1.09, 3.2, 5.0, 6.2], "bonds_at_the_saddle": "N–H 1.44 Å", "log10_prefactor": 14.5}, {"step": "2 OH* → H2O* + O*", "rev-vdW-DF2": [-0.2, 0.33, 9.9, 10.3, 10.6], "r²SCAN+rVV10": [-0.18, 0.43, 8.9, 9.5, 10.0], "optB88-vdW": [-0.21, 0.33, 9.9, 10.4, 10.7], "RPBE": [-0.39, 0.18, 11.5, 11.7, 11.8], "bonds_at_the_saddle": "O–H 1.30 Å, H–O 1.16 Å", "log10_prefactor": 13.3}, {"step": "H2O* → H2O(g)", "rev-vdW-DF2": [0.61, 0.61, 9.0, 9.9, 10.6], "r²SCAN+rVV10": [0.74, 0.74, 7.6, 8.8, 9.6], "optB88-vdW": [0.61, 0.61, 9.0, 10.0, 10.6], "RPBE": [0.17, 0.17, 13.0, 13.1, 13.1], "log10_prefactor": 15.3}, {"step": "F* + H* → HF*", "times": "4", "rev-vdW-DF2": [0.79, 1.14, 1.8, 3.9, 5.3], "r²SCAN+rVV10": [0.95, 1.31, 0.1, 2.4, 4.1], "optB88-vdW": [0.78, 1.16, 1.6, 3.7, 5.2], "RPBE": [0.57, 1.05, 2.9, 4.7, 6.1], "bonds_at_the_saddle": "F–H 1.29 Å", "log10_prefactor": 13.9}, {"step": "HF* → HF(g)", "times": "4", "rev-vdW-DF2": [0.22, 0.22, 11.9, 12.2, 12.3], "r²SCAN+rVV10": [0.33, 0.33, 10.7, 11.2, 11.5], "optB88-vdW": [0.23, 0.23, 11.7, 12.0, 12.2], "RPBE": [-0.04, 0.0, 13.0, 13.1, 13.1], "log10_prefactor": 14.1}, {"step": "2 N* → N2*", "rev-vdW-DF2": [1.69, 3.12, -19.0, -13.3, -9.2], "r²SCAN+rVV10": [1.9, 3.36, -21.5, -15.3, -11.0], "optB88-vdW": [1.57, 3.12, -19.1, -13.3, -9.2], "RPBE": [1.19, 3.02, -18.0, -12.4, -8.5], "bonds_at_the_saddle": "N–N 1.67 Å", "log10_prefactor": 14.2}, {"step": "N2* → N2(g)", "rev-vdW-DF2": [0.74, 0.74, 8.0, 9.2, 10.1], "r²SCAN+rVV10": [0.84, 0.84, 7.0, 8.4, 9.3], "optB88-vdW": [0.73, 0.73, 8.1, 9.3, 10.2], "RPBE": [0.31, 0.31, 12.6, 13.0, 13.1], "log10_prefactor": 15.8}]}]}, "competing_reactions": {"fastest_steps_of_each_reactant_and_ligand": {"RuOF4*": [{"step": "RuOF4* → RuF4* + O*", "rev-vdW-DF2": [-0.75, 0.06, 12.2, 12.3, 12.3], "r²SCAN+rVV10": [-0.9, 0.02, 12.5, 12.6, 12.6], "optB88-vdW": [-0.83, 0.05, 12.3, 12.4, 12.4], "RPBE": [-0.64, 0.04, 12.3, 12.4, 12.5], "bonds_at_the_saddle": "Ru–O 2.46 Å", "log10_prefactor": 12.8}, {"step": "RuOF4* → RuOF3* + F*", "values": "as above"}, {"step": "RuOF4* → RuOF4(g)", "rev-vdW-DF2": [4.61, 4.61, -31.1, -22.7, -16.8], "r²SCAN+rVV10": [5.4, 5.4, -39.6, -29.7, -22.7], "optB88-vdW": [4.69, 4.69, -32.0, -23.4, -17.4], "RPBE": [2.98, 2.98, -13.8, -8.4, -4.6], "log10_prefactor": 17.8}], "NH3*": [{"step": "NH3* + F* → NH2* + HF*", "rev-vdW-DF2": [0.61, 0.82, 4.4, 5.7, 6.7], "r²SCAN+rVV10": [0.71, 0.87, 3.8, 5.3, 6.2], "optB88-vdW": [0.66, 0.85, 4.0, 5.4, 6.4], "RPBE": [0.56, 0.83, 4.3, 5.7, 6.6], "bonds_at_the_saddle": "N–H 1.57 Å, H–F 1.03 Å", "log10_prefactor": 12.9}, {"step": "NH3* → NH3(g)", "rev-vdW-DF2": [1.19, 1.19, 3.7, 5.6, 7.0], "r²SCAN+rVV10": [1.3, 1.3, 2.4, 4.6, 6.1], "optB88-vdW": [1.17, 1.17, 3.9, 5.8, 7.2], "RPBE": [0.64, 0.64, 9.5, 10.4, 11.1], "log10_prefactor": 16.1}, {"step": "NH3* + O* → NH2* + OH*", "values": "as above"}, {"step": "NH3* → NH2* + H*", "rev-vdW-DF2": [-0.18, 1.21, 1.0, 3.0, 4.4], "r²SCAN+rVV10": [-0.24, 1.24, 0.7, 2.8, 4.2], "optB88-vdW": [-0.12, 1.27, 0.4, 2.5, 3.9], "RPBE": [-0.01, 1.36, -0.6, 1.7, 3.2], "bonds_at_the_saddle": "N–H 1.42 Å", "log10_prefactor": 13.7}]}, "the_precursor_alone": {"about": "One dose and purge of the precursor on the clean face at 400 °C, in rev-vdW-DF2's simulation.", "gases_given_off_less_taken_up_per_nm2": {"RuOF4(g)": -13, "RuF4(g)": 11, "RuOF3(g)": 1.0, "O2(g)": 0.063}, "left_on_each_nm2": {"O*": 12, "F*": 4.1}, "doubt": "For its gases to leave at 400 °C, the model's crowding has to weaken their binding: RuF4's by at least 1.4 eV and RuOF3's by at least 1.8 eV. On a real face they may stay, or react in another way.", "one_of_its_routes": "RuOF4(g) → RuF4(g) + O*", "steps": [{"step": "RuOF4(g) → RuOF4*", "values": "as above"}, {"step": "RuOF4* → RuF4* + O*", "values": "as above"}, {"step": "RuF4* → RuF4(g)", "rev-vdW-DF2": [4.07, 4.07, -24.4, -17.0, -11.8], "r²SCAN+rVV10": [4.28, 4.28, -26.6, -18.8, -13.4], "optB88-vdW": [4.19, 4.19, -25.6, -18.0, -12.7], "RPBE": [2.42, 2.42, -6.8, -2.5, 0.6], "log10_prefactor": 18.8}]}, "by_thermodynamics": {"about": "Each reactant's most favourable overall reaction by itself or with the film, whatever its rate, among the calculated solids and this network's gases, by rev-vdW-DF2's free energy at 300 °C.", "RuOF4": {"reaction": "1/2 Ru(s) + RuOF4(g) → 1/2 RuO2(s) + RuF4(g)", "electronic energy, and free energy at 200, 300 and 400 °C with each gas at 1 bar, in eV": {"rev-vdW-DF2": [0.01, -0.09, -0.11, -0.13], "r²SCAN+rVV10": [-0.68, -0.78, -0.8, -0.82], "optB88-vdW": [-0.16, -0.26, -0.28, -0.3], "RPBE": [0.09, -0.01, -0.03, -0.05]}, "agreement": "The functionals agree on the sign at 300 °C, where they differ by up to 0.77 eV, or 252% of its mean size."}, "NH3": {"reaction": "NH3(g) → 3/2 H2(g) + 1/2 N2(g)", "electronic energy, and free energy at 200, 300 and 400 °C with each gas at 1 bar, in eV": {"rev-vdW-DF2": [0.84, -0.01, -0.12, -0.24], "r²SCAN+rVV10": [0.99, 0.14, 0.03, -0.09], "optB88-vdW": [0.77, -0.08, -0.19, -0.31], "RPBE": [0.8, -0.05, -0.16, -0.28]}, "agreement": "The functionals disagree on the sign at 300 °C, where they differ by up to 0.22 eV, or 176% of its mean size."}}, "decomposition_in_the_gas": {"method": "Single points in Gaussian bases in our DFT code, on PBE0-D3(BJ) structures, for the single steps that a search with the learned potential OrbMol-v2 found likeliest. Saddles have transition-state theory's rates, and bonds that break without one a ceiling, from rejoining at every collision. The rates are for 10 Pa of the vapour in 100 Pa of N2, and are forward ones alone, so less is lost where the products rejoin. Surfaces, chains and routes of several steps aren't counted, and can be far faster. Against 5 measured rates of silanes' and aluminium alkyls' eliminations at high pressure, the rates were off by a mean factor of 18.1 in ωB97M-V, 19.8 in PBE0-D3(BJ) and 86.0 in r²SCAN-D4. As free-energy barriers, in ωB97M-V, 8 differences between them of over 0.2 eV (0.68 on average) were 29% off, and 100% had the right sign. So ωB97M-V missed our pass mark (tenfold, with differences under 50% off and 85% right in sign). No transition metal's rate was checked, nor the slowing at low pressure. These rates aren't in the simulation.", "RuOF4": {"fastest_at_400_°C": "RuOF4 → RuOF3 + F", "log10 of a ceiling on the calculated channels' forward rate per second at 200, 300 and 400 °C": {"ωB97M-V": [-12.8, -8.1, -4.8], "PBE0-D3(BJ)": [-13.3, -8.5, -5.2], "r²SCAN-D4": [-17.9, -12.1, -8.2], "ωB97M(2)": [-15.1, -9.9, -6.4], "CCSD(T)": [-14.0, -9.0, -5.7]}}, "NH3": {"fastest_at_400_°C": "NH3 → NH2 + H", "log10 of a ceiling on the calculated channels' forward rate per second at 200, 300 and 400 °C": {"ωB97M-V": [-38.2, -29.6, -23.6], "PBE0-D3(BJ)": [-36.8, -28.6, -22.7], "r²SCAN-D4": [-36.3, -28.1, -22.3], "ωB97M(2)": [-38.4, -29.8, -23.8], "CCSD(T)": [-37.9, -29.4, -23.5]}}}}, "simulated_growth": {"about": "Simulated every 25 °C. Growth is the metal's atoms a nm² in the last cycle, and counts from 0.15. It's unlimited, as in chemical vapour deposition, if it's over 30 or if a dose of the precursor by itself still deposits over a quarter as much after 200 to 1,900 s of it, on the shared steps, which lack any traps or routes that this cycle's add. That deposit may then still be changing, by tenfold or more. What one reactant deposits otherwise is named at about that share, and etching is a net loss of the metal. Such rates assume an endless supply of gas. Self-limited growth needn't be saturated, since the cycle may clear the residues that stop a reactant by itself. A window is where growth is self-limited, the metal's share of the deposit is within 9 at.% of the film's, the precursor doesn't go on depositing with its residues, and no foreign solid is named. One is named only if it's favoured at the end of every dose (in unlimited growth, of the precursor's), among the elements and the incomplete set of compounds, nearly all binary, that were calculated. The face also has to hold over one atom a nm² of each of its foreign elements, even if only in whole ligands, so a solid may be favoured within a window too. Of several, the one that gains most for each of its atoms is named, though another may be more stable. All four functionals put every checked deposition from a halide, a carbonyl or RuO4 too far uphill, by about half of its enthalpy's mean size, so a lack of growth, or etching, may be false even where they agree.", "doubt": "RuF4 (which is assumed to be as volatile as RhF4) or RuOF3 (which is assumed to be as volatile as MoOF3) leaves as fast as its vapour pressure in the model allows at 100 °C in rev-vdW-DF2; 150 to 175 °C in r²SCAN+rVV10; 150 °C in optB88-vdW. That rate is an upper bound, and the pressure can be several powers of ten off, so any etching, onset or end of growth there is unsure. Up to 400 °C the film is etched as RuOF3 (which is assumed to be as volatile as MoOF3) in only some functionals (350 to 400 °C in RPBE), so that may be their error. Up to 400 °C the film is etched as RuF4 (which is assumed to be as volatile as RhF4) in only some functionals (300 to 325 °C in RPBE), so that may be their error. Whether the film grows up to 400 °C in rev-vdW-DF2 is reversed if a metal atom can join or leave the film with one halogen, as at a kink.", "rev-vdW-DF2": {"outcomes": {"50 to 350 °C": "no growth of Ru, with solid RuO2 favoured", "375 to 425 °C": "no growth of Ru", "450 to 650 °C": "self-limited growth"}, "°C": [100, 150, 200, 250, 300, 350, 400], "Ru in a cycle": [0, 0, 0, 0, 0, 0, 0], "Ru from the precursor alone": [0, 0, 0, 0, 0, 0, 0], "at_400_°C_where_the_cycles_give_no_growth": {"left_on_each_nm2": {"O*": 12, "N*": 6.9}, "most_limiting_step": "2 OH* → H2O* + O*, in the dose and purge of NH3. Its barrier on the bare face is 0.33 eV. Made ten times faster both ways, it raises the growth a few cycles later from 0.0019 to 0.069, the most of 27 tried that pile up no residue. Over the last 20 of 200 more cycles the mean growth is 0.069 with that haste, and 0.0019 without."}}, "r²SCAN+rVV10": {"outcomes": {"50 to 400 °C": "no growth of Ru, with solid RuO2 favoured", "425 to 475 °C": "no growth of Ru", "500 to 650 °C": "self-limited growth"}, "°C": [100, 150, 200, 250, 300, 350, 400], "Ru in a cycle": [0, 0, 0, 0, 0, 0, 0], "Ru from the precursor alone": [0, 0, 0, 0, 0, 0, 0], "at_400_°C_where_the_cycles_give_no_growth": {"left_on_each_nm2": {"O*": 14, "N*": 7.5}, "most_limiting_step": "2 N* → N2*, in the dose and purge of NH3. Its barrier on the bare face is 3.36 eV. Made ten times faster both ways, it raises the growth a few cycles later from -5.8e-07 to 3.9e-05, the most of 35 tried that pile up no residue. Over the last 20 of 200 more cycles the mean growth is 3.9e-05 with that haste, and -5.8e-07 without."}}, "optB88-vdW": {"outcomes": {"50 to 375 °C": "no growth of Ru, with solid RuO2 favoured", "400 to 450 °C": "no growth of Ru", "475 to 650 °C": "self-limited growth"}, "°C": [100, 150, 200, 250, 300, 350, 400], "Ru in a cycle": [0, 0, 0, 0, 0, 0, 0], "Ru from the precursor alone": [0, 0, 0, 0, 0, 0, 0], "at_400_°C_where_the_cycles_give_no_growth": {"left_on_each_nm2": {"O*": 12, "N*": 6.8}, "most_limiting_step": "2 OH* → H2O* + O*, in the dose and purge of NH3. Its barrier on the bare face is 0.33 eV. Made ten times faster both ways, it raises the growth a few cycles later from 0.00071 to 0.037, the most of 30 tried that pile up no residue. Over the last 20 of 200 more cycles the mean growth is 0.037 with that haste, and 0.00071 without."}}, "RPBE": {"outcomes": {"50 to 250 °C": "no growth of Ru, with solid RuO2 favoured", "275 °C": "no growth of Ru", "300 to 650 °C": "etching"}, "°C": [100, 150, 200, 250, 300, 350, 400], "Ru in a cycle": [0, 0, 0, 0, -0.71, -1.2, -1.6], "Ru from the precursor alone": [0, 0, 0, 0, 0, -0.017, -1.6], "still_changing_in_the_last_cycle": "275 °C", "at_275_°C_where_the_cycles_give_no_growth": {"left_on_each_nm2": {"O*": 13, "N*": 7.6, "F*": 0.47}}}, "rev-vdW-DF2, if a metal atom can join or leave the film with one halogen, as at a kink": {"50 to 350 °C": "no growth of Ru, with solid RuO2 favoured", "375 °C": "no growth of Ru", "400 to 450 °C": "self-limited growth", "475 to 650 °C": "etching"}}, "one_simulated_cycle": {"about": "Cycle 7 of rev-vdW-DF2's simulation at 450 °C, on each nm². Only the largest amounts are given.", "doses": [{"dose": "RuOF4", "gases_given_off_less_taken_up": {"RuOF4(g)": -5.6, "RuF4(g)": 3.4, "RuOF3(g)": 2.1, "O2(g)": 0.46, "N2(g)": 0.16}, "left_after_its_purge": {"O*": 13, "N*": 5.6, "F*": 2.7}}, {"dose": "NH3", "gases_given_off_less_taken_up": {"H2(g)": 32, "NH3(g)": -24, "N2(g)": 12, "HF(g)": 2.7, "H2O(g)": 2.6, "NO(g)": 0.021}, "left_after_its_purge": {"O*": 9.9, "N*": 6.0}}]}, "simulated_window_up_to_400_°C": {"rev-vdW-DF2": "none", "r²SCAN+rVV10": "none", "optB88-vdW": "none", "RPBE": "none", "agreement": "No functional has one.", "rev-vdW-DF2, if every adsorbate crowds every other": "none", "rev-vdW-DF2, if the steps whose tops weren't found have no barrier": "none", "rev-vdW-DF2, if a metal atom can join or leave the film with one halogen, as at a kink": "400 °C", "solids_within_a_cycle": "At 450 °C rev-vdW-DF2 favours solid RuO2 after RuOF4, by 0.34 eV an atom. The model keeps such atoms on top, for another dose to remove, so a real film may be less pure, or that solid."}}